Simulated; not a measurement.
{"title": "Diffusion of Rh through C49 TiSi₂, by Ti vacancies", "series": ["Guests in C49 TiSi₂, on the Ti site", "Rh in silicides, on a metal's site"], "method": "Plane-wave PAW DFT in our DFT code, in a neutral periodic cell of the ideal crystal, of fixed size, at 0 K, with no zero-point energy or spin–orbit coupling. The learned potentials PET-MAD-S 1.6 and PET-OMat-S 1.0 proposed starting structures, and give none of the values. r²SCAN relaxed them with quicker settings: a 2×2×2 k-mesh, a smearing of 0.2 eV, coarser grids, larger cores for a host's late metals, and plane waves that fade out around 390 eV. r²SCAN's energies are single points at those structures, on a 5×5×5 mesh (interpolated from a coarser one) with that cutoff at 450 eV and a search for lower electronic and magnetic states, and are extrapolated from a smearing of 0.1 eV to none. PBEsol, RPBE and optB86b-vdW gave single points on the coarse mesh, with spin only where r²SCAN has moments and with those structures stretched to each one's own lattice, and take r²SCAN's correction for the mesh.", "search": "As the barrier was high, each potential led a search of its own. In the one that is kept, the potential found 24 forms and tried 182 paths between them. Over both, r²SCAN made 61 relaxations, screened the saddles that could matter by single points, and made 80 climbing-image elastic bands, from bent starts. No saddle's vibrations were calculated. The search allows one vacancy, within 6.0 Å of the guest, and at most one host atom on a wrong site, so it leaves out clusters of vacancies. This is diffusion through the perfect lattice, while in a real film grain boundaries are often much faster.", "definitions": "The migration barrier is the highest saddle of the lowest path found on which the guest can travel without end, over the defect's lowest form. The pair has to travel as a whole, so the vacancy must also get round the guest, or leave it and come back. A binding energy is positive where the two attract. The activation energies are the highest saddle over the lone guest on its site, with and without the cost of making the vacancy, and hold at low temperature while few guests are paired. But where a vacancy costs less than the binding energy, most guests on these sites are paired in equilibrium, so the one with equilibrium vacancies counts from the pair, and equals the migration barrier. Clusters aren't allowed for. A guest that prefers another sort of site has to pay that difference too. A removed host atom goes to a reservoir at either of two limits. Each is where the host meets that pure element (hexagonal close-packed Ti; diamond-cubic Si) or, if that comes first, where the other element's vacancies cost nothing. Each method has its own limits, which are named as in r²SCAN. These are outer bounds, which ignore antisites, the host's other compounds and any that the guest would form. A relaxation volume is by how much the defect would swell the crystal at a fixed shape (which the bulk modulus also assumes), and directions are on the conventional cell's three axes.", "known_errors": "Against measurements, the main method's activation energies with equilibrium vacancies, taken at a pure element's chemical potential or midway between the two and not at these records' narrower limits, were 51% off on average (2.25 eV, and at worst 101% too high, for Mo in MoSi₂) for 10 cases in TiC, ZrC, NbC, NiAl, MoSi₂, TiSi₂, CoSi₂ and TiN, and 9 were too high. That misses our mark for the values. The other functionals erred alike. The cell's size and the search's limits explain a part. The rest, which wasn't tested, is probably that real samples are off stoichiometry, and diffuse by clusters of defects or along boundaries. So diffusion in a real film may be many decades faster. The barrier wasn't checked apart from the other terms. In tests, a final mesh 1.6 times as dense moved 9 barriers by 0.01 eV on average (0.4% of their size, and 0.03 eV at most), and 21 vacancies' formation energies by 0.03 eV on average (1.4% of their size, and 0.13 eV at most). Cells of twice the size moved 14 barriers by 0.09 eV on average (3.0% of their size, and 0.39 eV at most), and 12 vacancies' formation energies by 0.07 eV on average (2.3% of their size, and 0.29 eV at most). VASP in our DFT code's place moved 7 barriers by 0.01 eV on average (0.3% of their size, and 0.02 eV at most), and 4 vacancies' formation energies by 0.01 eV on average (0.3% of their size, and 0.02 eV at most). The search can miss a lower path or form. Of 53 routes that a test searched again, twice as hard and with other potentials, 4 ended with a saddle or a resting form over 0.1 eV lower, and 2 with one that much higher, by up to 23% of the barrier. Binding energies are less sure in proportion. The denser mesh moved 7 of them by 0.03 eV on average (9% of their size, and 0.06 eV at most), and the larger cells moved 10 by 0.04 eV (10%, and 0.14 eV at most).", "host": {"name": "C49 TiSi₂", "structure": "ZrSi₂ type (C49)", "space_group": "Cmcm (63)", "r²SCAN lattice constants, Å": [3.527, 13.514, 3.565], "r²SCAN bulk modulus, GPa": 139, "supercell": "120 sites, at least 13.2 Å from their images", "formation energy, eV per atom": {"r²SCAN": -0.55, "PBEsol": -0.67, "RPBE": -0.52, "optB86b-vdW": -0.57}, "r²SCAN mean Bader charges, e": {"Ti": 1.25, "Si": -0.62}, "r²SCAN chemical potentials, in eV from the pure elements'": {"Ti-rich (where Si vacancies cost nothing)": {"Ti": -0.25, "Si": -0.71}, "Si-rich": {"Ti": -1.66, "Si": 0.0}}}, "values": {"migration barrier, eV": {"r²SCAN": 4.18, "PBEsol": 4.34, "RPBE": 3.85, "optB86b-vdW": 3.99}, "vacancy's formation energy, eV": {"against pure Ti": {"r²SCAN": 2.93, "PBEsol": 2.94, "RPBE": 2.59, "optB86b-vdW": 2.79}, "Ti-rich (where Si vacancies cost nothing)": {"r²SCAN": 2.68, "PBEsol": 2.94, "RPBE": 2.4, "optB86b-vdW": 2.79}, "Si-rich": {"r²SCAN": 1.27, "PBEsol": 0.93, "RPBE": 1.03, "optB86b-vdW": 1.09}}, "activation energy with equilibrium vacancies, eV": {"Ti-rich (where Si vacancies cost nothing)": {"r²SCAN": 6.76, "PBEsol": 7.11, "RPBE": 6.16, "optB86b-vdW": 6.68}, "Si-rich": {"r²SCAN": 5.35, "PBEsol": 5.1, "RPBE": 4.78, "optB86b-vdW": 4.99}}, "binding energy of the lowest pair, eV": {"r²SCAN": 0.11, "PBEsol": 0.16, "RPBE": 0.1, "optB86b-vdW": 0.1}, "activation energy at a fixed concentration of vacancies, eV": {"r²SCAN": 4.07, "PBEsol": 4.17, "RPBE": 3.76, "optB86b-vdW": 3.89}, "r²SCAN binding energy of a pair 4.69 Å apart, partly with the quicker settings, eV": 0.07, "the path's highest hop that moves the guest": {"in which": "an atom of Ti moves 2.06 Å, an atom of Si moves 1.44 Å and the guest moves 1.24 Å", "its top over the lowest pair, eV": {"r²SCAN": 4.18, "PBEsol": 4.34, "RPBE": 3.85, "optB86b-vdW": 3.99}}, "directions": "That barrier is for travel along [1 0 0] or any equivalent. A vacancy that goes further than 6.0 Å from the guest wasn't tried, and might open more directions at that barrier.", "migration barrier within the (0 1 0) plane or any equivalent (an upper bound), eV": {"r²SCAN": 4.68, "PBEsol": 4.79, "RPBE": 4.28, "optB86b-vdW": 4.47}, "migration barrier in all three dimensions (an upper bound), eV": {"r²SCAN": 5.91, "PBEsol": 6.25, "RPBE": 5.52, "optB86b-vdW": 5.81}, "agreement": "r²SCAN, PBEsol, RPBE and optB86b-vdW put the migration barrier from 3.85 to 4.34 eV, a spread of 12% of r²SCAN's value."}, "rates": {"about": "Each is log₁₀ of a rate in s⁻¹, as ν exp(−E/kT) with that functional's energy. ν is 6.9 THz, the frequency in a sine-shaped well of the limiting hop's r²SCAN height, length and mass. That leaves out the entropy and the number of equivalent hops, which can add two or more decades, and an error of 0.1 eV is 0.75 decades at 400 °C.", "one pair's passages over the highest saddle": {"100 °C": {"r²SCAN": -43.6, "PBEsol": -45.7, "RPBE": -39.2, "optB86b-vdW": -41.1}, "400 °C": {"r²SCAN": -18.5, "PBEsol": -19.6, "RPBE": -16.0, "optB86b-vdW": -17.1}, "800 °C": {"r²SCAN": -6.8, "PBEsol": -7.5, "RPBE": -5.3, "optB86b-vdW": -5.9}}}, "the lowest form, in r²SCAN": {"form": "The guest is on a site of Ti, 0.48 Å from its centre. Empty site: Ti (5.1 Å from the guest).", "guest's nearest atoms' distances, Å": {"Si": [2.39, 2.4, 2.42, 2.44, 2.6, 2.65, 2.67, 2.7]}, "guest's Bader charge, e": -1.03, "guest's Bader volume, Å³": 17.5, "guest's moment, μB": 0.0, "relaxation volume, Å³": -3.1, "atoms around the guest (x y z from it, Å)": "Si 0.01 -1.60 -1.77; Si -1.80 -1.59 0.06; Si 1.82 -1.59 0.08; Si 0.02 -1.54 1.90; Si 1.71 1.06 -1.66; Si -1.72 1.15 -1.66; Si -1.65 1.13 1.77; Si 1.70 1.05 1.82; Si 1.76 2.67 0.09; Si -1.86 2.81 0.01"}, "the highest saddle, in r²SCAN": {"on a hop in which": "an atom of Ti moves 2.06 Å, an atom of Si moves 1.44 Å and the guest moves 1.24 Å", "guest's nearest atoms' distances, Å": {"Si": [2.24, 2.28, 2.29, 2.4, 2.72, 2.79, 2.8], "Ti": [2.89]}, "guest's Bader charge, e": -1.47, "guest's Bader volume, Å³": 18.2, "guest's moment, μB": 0.0, "relaxation volume, Å³": 13.5, "atoms around the guest (x y z from it, Å)": "Si 1.84 0.53 -1.16; Si -0.22 -1.06 2.01; Si -1.94 0.47 -1.11; Si -0.11 -2.11 -1.15; Si 1.66 2.03 0.73; Si 1.61 -2.15 0.74; Si -1.82 2.01 0.73; Ti -0.08 2.69 -1.07; Ti -0.09 -0.09 -2.92; Si 1.67 0.50 2.54; Si -1.84 -2.49 0.93; Si -1.88 0.54 2.58"}, "path": {"about": "Energies here are r²SCAN's with the quicker settings, over form A, which is the lowest with the final ones. These hops can be repeated without end, and each round advances the guest by 1.76 Å along [1 0 0] on average.", "forms": {"A": {"energy, eV": 0.0, "form": "The guest is on a site of Ti, 0.48 Å from its centre. Empty site: Ti (5.1 Å from the guest)."}, "B": {"energy, eV": 0.04, "form": "The guest is on a site of Ti, 0.61 Å from its centre. Empty site: Ti (4.1 Å from the guest)."}, "C": {"energy, eV": 3.95, "form": "The guest lies off the sites, 0.76 Å from the nearest. Empty or shared sites: Ti (0.8 Å from the guest), Si (3.3 Å from the guest), Ti (5.1 Å from the guest), Ti (5.1 Å from the guest). An atom of Si lies off the sites, 2.28 Å from the guest. An atom of Ti (4.4 Å from the guest) lies off the sites, 2.33 Å from an atom of Si."}, "D": {"energy, eV": 1.05, "form": "The guest lies off the sites, 1.87 Å from the nearest. Empty sites: Ti (2.7 Å from the guest), Ti (2.9 Å from the guest)."}}, "hops": [{"from": "B", "to": "C", "in which": "an atom of Ti moves 2.06 Å, an atom of Si moves 1.44 Å and the guest moves 1.24 Å", "top, eV": 4.14}, {"from": "C", "to": "B", "in which": "an atom of Ti moves 2.06 Å, an atom of Si moves 1.44 Å and the guest moves 1.24 Å", "top, eV": 4.14}, {"from": "B", "to": "D", "in which": "the guest moves 2.2 Å", "top, eV": 2.99}, {"from": "D", "to": "B", "in which": "the guest moves 2.33 Å", "top, eV": 3.01}]}, "run_times": ["r²SCAN relaxation of the perfect supercell, in our DFT code (120 atoms): 64 s on 16 vCPUs (AMD EPYC).", "r²SCAN single points at the full cutoff, on the fine mesh with a search for lower electronic states, and on the coarse mesh, in our DFT code, 9 runs (119 to 120 atoms): 28 to 47 s each on one H100.", "single points in PBEsol, RPBE, optB86b-vdW, in our DFT code, 4 runs (119 to 120 atoms): 9 to 34 s each on one H100.", "relaxations of a reference crystal or molecule in each functional, in our DFT code, 8 runs (1 to 8 atoms): 6 to 66 s each on 8 vCPUs (AMD EPYC).", "a search for forms and paths with the learned potential PET-OMat-S 1.0, which only proposes structures (119 atoms): 1,655 s on 8 vCPUs (AMD EPYC).", "a stretch of the search for the lowest path, which is many r²SCAN relaxations and elastic bands, in our DFT code, 2 runs (119 atoms): 801 to 1,076 s each on one H100.", "a search for forms and paths with the learned potential PET-MAD-S 1.6, which only proposes structures (119 atoms): 3,641 s on 8 vCPUs (Intel Xeon).", "a search for single sites' forms with the learned potential PET-OMat-S 1.0, which only proposes structures, 2 runs (119 to 120 atoms): 90 to 320 s each on 4 vCPUs (AMD EPYC).", "r²SCAN relaxations of one site, in our DFT code, 2 runs (119 to 120 atoms): 164 to 299 s each on 8 vCPUs (AMD EPYC, AMD EPYC 9755)."]}